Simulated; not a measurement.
{"formula": "SrMgRh", "space_group": "I4/mmm", "property": "Bader charges", "method": {"name": "r²SCAN, with Bader's analysis of the density", "program": "our DFT code", "known_error": "In our tests on over 100 crystals, our DFT code's and VASP's mean charges of an element differed by 0.01 e in the median, and by about 0.3 e at most, in perchlorates, where our DFT code's match a calculation with all the electrons."}, "notes": ["A Bader charge is not an oxidation state: in a salt it's usually smaller, and in an alloy it also counts how the atoms share the space.", "Our own script averages the atoms' charges, and gives any maximum of the density on a bond between two like atoms of a non-metal or metalloid to those atoms.", "Electrons between the atoms, as in an electride, count as an atom's unless the density has a maximum there."], "caution": "The crystal's structure or ground state is in some doubt; see the notes after the results.", "values": {"mean_charges_e": {"Sr": 1.21, "Mg": 1.39, "Rh": -2.61}, "mean_basin_volumes_Å3": {"Sr": 22.4, "Mg": 7.8, "Rh": 42.8}}, "structure": {"cell": {"a": 4.25, "c": 16.15}, "sites": [["Sr", "4e", 0, 0, 0.1717], ["Mg", "4c", 0, 0.5, 0], ["Rh", "4e", 0, 0, 0.4001]], "relaxed_in": "r²SCAN", "starting_structure": "a calculated one from the Alexandria database"}, "ground_state": {"method": "r²SCAN", "program": "our DFT code", "energy_above_hull_meV_per_atom": 46, "magnetic_order": "none"}, "notes_on_the_results": {"notes": ["The remaining notes are on the crystal's structure and ground state.", "Another structure of this formula, one from Alexandria in space group P4/nmm, lies 16 meV per atom below the crystal."]}, "run_times": {"this_property": ["Our DFT code, r²SCAN single point with Bader charges (6 atoms, 576 k-points): 15 s on 4 vCPUs (Intel Xeon)."]}}